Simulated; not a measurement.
{"formula": "CsMnBr3", "space_group": "P6_3/mmc", "property": "relaxed structure and ground state", "method": {"name": "vdW-DF3-opt2", "program": "VASP 6.6.1", "in_general": "The crystal is relaxed with density functional theory in VASP, a plane-wave PAW code, using vdW-DF3-opt2, a nonlocal van der Waals functional, with spin. DFT starts from a learned potential's guess (PET-MAD or PET-OMat) where that lies near the starting structure, and from the starting structure too where the guess goes far. A few collinear magnetic orders are tried wherever a moment survives, and the relaxation keeps the starting symmetry unless such an order lowers it. All this is at 0 K, for perfectly ordered crystals, without zero-point energy, spin–orbit coupling or a Hubbard U. VASP gives the energies, forces and stresses, and our own optimiser moves the atoms and the cell, with the stress corrected for the finite cutoff.", "caveats": ["This functional's exchange is a GGA's, which makes a magnetic insulator's gap far too narrow, or closes it. In our test rev-vdW-DF2 gave NiCl₂ 1.0 eV, where HSE06 gave 4.2."]}, "notes": ["This functional's exchange is a GGA's, which makes a magnetic insulator's gap far too narrow, or closes it. In our test rev-vdW-DF2 gave NiCl₂ 1.0 eV, where HSE06 gave 4.2."], "values": {"volume_Å3_per_atom": 31.04, "density_g_per_cm3": 4.57, "formation_energy_eV_per_atom": -1.271, "band_gap_eV": 1.9, "least_direct_gap_eV": 1.9, "magnetic_order": "antiferromagnetic", "net_spin_moment_μB_per_formula_unit": 0.0, "largest_atomic_spin_moment_μB": 4.32}, "structure": {"cell": {"a": 7.525, "c": 6.33}, "sites": [["Cs", "2c", "1/3", "2/3", 0.25], ["Mn", "2a", 0, 0, 0], ["Br", "6h", 0.8355, 0.671, 0.25]], "relaxed_in": "vdW-DF3-opt2", "starting_structure": "a measured one from the Crystallography Open Database", "before_relaxation": {"space_group": "P6_3/mmc", "cell": {"a": 7.618, "c": 6.519}, "sites": [["Cs", "2c", "1/3", "2/3", 0.25], ["Mn", "2a", 0, 0, 0], ["Br", "6h", 0.847, 0.694, 0.25]]}}, "measured": ["Measured at an unlisted temperature: a = 7.618 Å and c = 6.519 Å (Seifert and Dau, Zeitschrift für anorganische und allgemeine Chemie 391, 302, 1972; COD 1532232). The relaxed volume is 5.3% smaller. In the measured cell, the relaxed fractional coordinates put every atom within 0.16 Å of its measured place."], "notes_on_the_results": {"notes": ["Relaxed CsMnBr₃: space group P6_3/mmc, 10 atoms in the primitive cell, 31.04 Å³ per atom, 4.57 g/cm³", "Neighbours: Cs has 12 Br (6 at 3.76 and 6 at 3.85 Å) [CsBr₁₂ anticuboctahedron]. Mn has 6 Br at 2.66 Å [MnBr₆ octahedron]. Br has 2 Mn at 2.66 Å (73° apart) and 4 Cs (2 at 3.76 and 2 at 3.85 Å). The shortest Mn–Mn distance is 3.16 Å.", "Formation energy: −1.271 eV per atom, from bcc Cs (space group Im-3m), antiferromagnetic fcc Mn (space group Fm-3m, not its usual form) and solid Br₂ (space group Cmce).", "Magnetism: antiferromagnetic, with no net moment. Spins are opposed in all of the Mn–Mn pairs at 3.16 Å. The spins form alternating (001) layers, 3.2 Å apart. The moments within atomic spheres, whose radii are about 0.4 of each atom's shortest bond and so grow with it, are Mn ±4.32 μB.", "No state is clearly lower than this one, of those found from six collinear starts. On the structure relaxed from parallel spins, rougher runs with fewer k-points give the states these energies in meV per Mn, by the share of Mn–Mn pairs that are opposed: all at 3.20 Å and 2/3 at 7.53 Å, −64; this order (all at 3.20 Å and none at 7.53 Å), −63; half at 3.20 Å and 2/3 at 7.53 Å, −36; half at 3.20 Å and none at 7.53 Å, −34; parallel, 0. With each relaxed and with the full k-points, this state lies 67 meV per Mn below parallel spins. The list leaves out further states, from −4.5 up.", "Band gap (vdW-DF3-opt2): 1.90 eV, direct, at A. The valence bands are as high at a point near k = (0.17, 0, 0.36), to within 0.01 eV. Here k is in the reciprocal axes of the conventional cell."]}, "run_times": {"this_calculation": ["VASP, vdW-DF3-opt2 single point, 7 runs (10 atoms, spin-polarised): from 41 s (3×3×3 k-mesh, light settings) to 2.3 min (80 k-points) on 16 vCPUs, summing to 9.8 min.", "VASP, vdW-DF3-opt2 single point, 5 runs (20 atoms, spin-polarised): from 1.8 min (18 k-points, light settings) to 4.0 min (40 k-points) on 32 vCPUs, summing to 16 min.", "The learned potential PET-OMat, finite-difference Hessian to precondition DFT's relaxation, 4 runs: from 8 s (10 atoms) to 9 s (20 atoms) on 4 vCPUs (Intel Xeon), summing to 34 s.", "VASP, vdW-DF3-opt2 relaxation, 3 runs (10 atoms, spin-polarised): from 2.4 min (3×3×3 k-mesh, 3 steps) to 4.5 min (3×3×3 k-mesh, 4 steps) on 16 vCPUs (AMD EPYC), summing to 11 min.", "VASP, vdW-DF3-opt2 relaxation (20 atoms, 8 k-points, spin-polarised, 3 steps): 3.8 min on 32 vCPUs (AMD EPYC).", "VASP, vdW-DF3-opt2 single point with band energies (10 atoms, 80 k-points, bands at 107 k-points, spin-polarised): 6.3 min on 16 vCPUs (AMD EPYC).", "Together these used 18 vCPU-hours."]}}